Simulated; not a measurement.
{"formula": "Mn6O11F", "space_group": "Amm2", "property": "band gap", "method": {"name": "HSE06, without phonons or spin–orbit coupling", "program": "dft", "known_error": "In our tests HSE06 left no gap in two magnets that are measured to have one of about 1 eV or more."}, "notes": ["The calculation keeps the crystal's symmetry, so it could miss a gap that needs orbitals or charges to order, or atoms to pair.", "The remaining notes are on the crystal's structure and ground state.", "r²SCAN+U can choose the wrong magnetic order, or give one to a crystal that really has none."], "caution": "The crystal's structure or ground state is in some doubt; see the notes after the results.", "values": {"band_gap_eV": 0.0, "sizes_of_the_largest_moments_within_atomic_spheres_μB": {"Mn": 2.82}}, "structure": {"cell": {"a": 8.728, "b": 6.191, "c": 6.345}, "sites": [["Mn", "2a", 0, 0, 0], ["Mn", "2b", 0.5, 0, 0.4826], ["Mn", "4c", 0.1744, 0, 0.4736], ["Mn", "4c", 0.334, 0, 0.9786], ["O", "2a", 0, 0, 0.2892], ["O", "4c", 0.3344, 0, 0.6742], ["O", "4c", 0.3348, 0, 0.2854], ["O", "4e", 0.5, 0.1941, 0.9803], ["O", "8f", 0.1654, 0.1951, 0.9821], ["F", "2a", 0, 0, 0.6814]], "relaxed_in": "r²SCAN+U (U = 1.7 eV on Mn)", "starting_structure": "a calculated one from the Materials Project"}, "ground_state": {"method": "r²SCAN+U", "program": "dft", "energy_above_hull_meV_per_atom": 30, "band_gap_eV": 0.0, "magnetic_order": "antiferromagnetic", "kind_of_order_is_decided_in_this_method": false}, "notes_on_the_results": {"notes": ["The remaining notes are on the crystal's structure and ground state.", "The magnetic order is undecided, since the lowest states are too close to rank with confidence.", "The crystal comes out as a metal with its U, which suits insulators: a U favours moments, and an order of charges or orbitals that would open a gap can be missed."]}, "run_times": {"this_property": ["HSE06 single point with band energies, 2 runs (36 atoms, 54 k-points, bands at 7 k-points, spin-polarised): 2.4 to 2.9 min each on 32 vCPUs (Intel Xeon).", "PBEsol+U single point, 6 runs (36 atoms, 8 k-points, spin-polarised): 12 to 18 s each on 4 vCPUs (Intel Xeon), summing to 91 s.", "PBEsol+U search for the lowest filling of the orbitals (36 atoms, 8 k-points, spin-polarised, light settings): 2.0 min on 4 vCPUs (Intel Xeon).", "Together these used 3.1 vCPU-hours."]}}